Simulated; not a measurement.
{"formula": "Hg5TeSe4", "space_group": "P3m1", "property": "surface energy and work function", "of": {"face": "(1 0 -1 1)", "terminations": ["Te, with Hg at 0.49 Å, Te at 0.78 Å and Hg at 1.27 Å beneath it as cut", "Se, with Hg at 0.28 Å, Se at 0.74 Å and Hg at 1.02 Å beneath it as cut"]}, "method": {"name": "r²SCAN+rVV10 on a slab", "program": "dft", "known_error": "In our r²SCAN tests, work functions were 0.2 eV too low on average and up to 0.7 (37 faces of 16 crystals), and five elements' mean surface energies within 21% of measurement; compounds' are untested."}, "notes": ["The surface stress is rough: in our test on one face of a metal, it went from 0.8 to 1.9 N/m with the mesh and the thickness.", "The cut isn't flat, but goes round some atoms.", "The cut breaks 5.0 Hg–Se (2.67 to 2.68 Å) and 1.9 Hg–Te (2.78 to 2.83 Å) bonds per nm², for the two new faces together.", "The slab's two sides differ, so its energy and stress are their means, and any pair of numbers is in the order of the terminations.", "The slab is bare and stoichiometric. A learned potential (PET-OMat) chose its cut and starting positions, from which r²SCAN+rVV10 relaxed it, with its middle held. A reconstruction may have been missed, and no other thickness was tried.", "The values leave out spin–orbit coupling."], "caution": "Some of these results are doubtful; see the notes after them.", "structure": {"cell": {"a": 4.396, "c": 36.018}, "sites": [["Hg", "1a", 0, 0, 0], ["Hg", "1a", 0, 0, 0.1952], ["Hg", "1a", 0, 0, 0.3903], ["Hg", "1a", 0, 0, 0.586], ["Hg", "1a", 0, 0, 0.7934], ["Hg", "1b", "1/3", "2/3", 0.0976], ["Hg", "1b", "1/3", "2/3", 0.2927], ["Hg", "1b", "1/3", "2/3", 0.4878], ["Hg", "1b", "1/3", "2/3", 0.6958], ["Hg", "1b", "1/3", "2/3", 0.903], ["Te", "1a", 0, 0, 0.6645], ["Te", "1a", 0, 0, 0.8717], ["Se", "1a", 0, 0, 0.0741], ["Se", "1a", 0, 0, 0.2693], ["Se", "1a", 0, 0, 0.4646], ["Se", "1b", "1/3", "2/3", 0.1717], ["Se", "1b", "1/3", "2/3", 0.367], ["Se", "1b", "1/3", "2/3", 0.5622], ["Se", "1b", "1/3", "2/3", 0.7693], ["Se", "1b", "1/3", "2/3", 0.9764]], "relaxed_in": "r²SCAN+rVV10", "starting_structure": "a calculated one from the Alexandria database", "slab": {"atoms": 60, "thickness_A": 11.4, "surface_cell": {"a": 4.4, "b": 36.29, "gamma": 86.5}}}, "values": {"mean_surface_energy_J_per_m2": 0.31, "work_function_eV": [5.12, 4.62], "mean_tensile_surface_stress_averaged_over_directions_N_per_m": 0.1, "outer_atoms_move_out_from_slab_middle_A": [{"Te": 0.59}, {"Se": 0.18}]}, "ground_state": {"method": "r²SCAN+rVV10", "program": "dft", "energy_above_hull_meV_per_atom": 34, "magnetic_order": "none"}, "notes_on_the_results": {"notes": ["The atoms of so soft a crystal can stay where the learned potential left them, with forces under the limit, so the outer atoms' moves are unsure.", "Another cut of this face gives 0.38 J/m², as the mean of its two sides.", "The remaining notes are on the crystal's structure and ground state.", "The ground state's bands, in r²SCAN+rVV10, touch or overlap only slightly, and that functional can close a real gap."]}, "run_times": {"this_property": ["The learned potential PET-OMat, first guess at the structure, which DFT may not use (20 atoms): 7 s on 4 vCPUs (AMD EPYC).", "The learned potential PET-OMat, screening and relaxations of candidate slabs, 3 runs (at most 112 atoms): from 56 s (1 face) to 4.8 min (14 faces) on 16 vCPUs (AMD EPYC), summing to 6.8 min.", "r²SCAN+rVV10 relaxation in a fixed cell, 2 runs (cell with vacuum): 3.3 min (60 atoms, 9 k-points, 6 steps) and 6.5 min (100 atoms, 5 k-points, 7 steps) on 16 vCPUs (AMD EPYC).", "r²SCAN+rVV10 single point, 3 runs: from 10 s (20 atoms, 468 k-points) to 15 s (100 atoms, 16 k-points, cell with vacuum) on one H100 GPU, summing to 35 s.", "r²SCAN+rVV10 single point (60 atoms, 26 k-points, cell with vacuum): 5.3 min on 16 vCPUs (AMD EPYC).", "r²SCAN+rVV10 single point with band energies (100 atoms, 16 k-points, bands at 11 k-points, cell with vacuum): 32 min on 16 vCPUs (AMD EPYC).", "r²SCAN+rVV10 single point with band energies (60 atoms, 26 k-points, bands at 15 k-points, cell with vacuum): 5.2 min on 16 vCPUs (AMD EPYC).", "r²SCAN+rVV10 relaxation in a fixed cell, 2 runs (60 atoms, 9 k-points, cell with vacuum, 6 steps): 4.0 to 4.5 min each on 16 vCPUs (AMD EPYC).", "r²SCAN+rVV10 single point, 3 runs: from 3.3 min (20 atoms, 468 k-points) to 4.4 min (60 atoms, 26 k-points, cell with vacuum) on 16 vCPUs (AMD EPYC), summing to 12 min.", "Together these used 21 vCPU-hours and 35 s of an H100.", "These runs were for 4 cuts of its faces together."]}}